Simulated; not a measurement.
{"formula": "CaSnB2S6", "space_group": "R-3", "property": "refractive index and optical absorption", "method": {"name": "r²SCAN by independent particles, moved to HSE06's gap, without excitons, local fields, phonons or spin–orbit coupling", "program": "dft", "known_error": "In our tests on 54 crystals with direct gaps over 1.2 eV, it missed the refractive index measured below the gap by 3% on average, while Abbe numbers were about a quarter too high, and absorption near the edge was often only half the measured."}, "notes": ["Local fields, which are strong in a molecule or a molecular ion, would lower the index most along its bonds, and can halve the birefringence.", "The onsets share the error of HSE06's gap. In our tests on 150 semiconductors to which it gave 1 to 4 eV, HSE06 missed the measured gap by 0.3 eV on average, and was up to about 1 eV too narrow in ionic ones.", "Coordinates of k are in the reciprocal axes of the conventional cell.", "The remaining notes are on the crystal's structure and ground state.", "The gap in r²SCAN is typically 20 to 30% too narrow, by our tests."], "caution": "Some of these results are doubtful; see the notes after them.", "values": {"refractive_index_at_long_wavelengths": 2.47, "electronic_permittivity": 6.12, "refractive_index_at_589_nm": 2.93, "refractive_index_at_589_nm_by_polarisation": {"across c": 3.19, "along c": 2.33}, "birefringence_at_long_wavelengths": 0.416, "birefringence_at_589_nm": 0.861, "abbe_number": null, "onset_of_direct_absorption_at_1_per_μm_eV": 2.09, "onset_above_band_gap_eV": 0.24, "onset_of_direct_absorption_at_10_per_μm_eV": 2.61, "direct_absorption_at_589_nm_per_μm": 1.4, "efficiency_of_an_ideal_solar_cell_0.5_μm_thick_by_direct_absorption_percent": 17.7}, "structure": {"cell": {"a": 6.062, "c": 19.936}, "sites": [["Ca", "3a", 0, 0, 0], ["Sn", "3b", 0, 0, 0.5], ["B", "6c", 0, 0, 0.2381], ["S", "18f", 0.0118, 0.3039, 0.2429]], "relaxed_in": "r²SCAN", "starting_structure": "a calculated one from the Open Quantum Materials Database"}, "ground_state": {"method": "r²SCAN", "program": "dft", "energy_above_hull_meV_per_atom": 74, "magnetic_order": "none"}, "notes_on_the_results": {"notes": ["Every transition is moved up by 0.57 eV, which makes the least direct gap 2.09 eV, as in HSE06. The band gap in HSE06 is 1.86 eV, and without phonons nothing is absorbed between the two.", "The transition across r²SCAN's least direct gap, at a point near k = (0.02, 0, 0.78), is weak: its Kane energy 2|p|²/m is 0.83 eV, as a mean over polarisations (1.2 across c and 0.00 along c). That is summed over the 2 transitions within about 0.03 eV of the lowest. The first transition at that point whose mean Kane energy is 1 eV or more lies 1.93 eV higher.", "Some polarisation reaches 1 per μm at 2.09 eV, and at 2.59 eV all of them do, a spread of 0.50 eV. By axis, it is first reached at 2.09 eV across c and 2.59 eV along c.", "Up to 9 eV, the mean ε₂, smoothed by 0.1 eV, has peaks of 5.0 at 2.9 eV, 6.3 at 4.5 eV and 7.2 at 6.6 eV.", "Light of 589 nm lies above the direct gap, so the index there is the real part of a complex one, which we haven't tested and which can change fast with the wavelength. The mean index rises by 0.3675 from 656 to 486 nm, for an Abbe number of 5.3, which doesn't count, since the crystal absorbs at or near those wavelengths.", "Sunlight (AM1.5G) offers 18.1 mA/cm² above the band gap of 1.86 eV, of which a film 500 nm thick on a mirror, with no reflection at its front, absorbs 12.4 by direct transitions. With only the radiative loss of a perfect absorber with that gap, a film's efficiency would be 17.7%."]}, "run_times": {"this_property": ["HSE06 single point with band energies (10 atoms, 81 k-points, bands at 6 k-points): 20 s on 16 vCPUs (AMD EPYC).", "r²SCAN single point with independent-particle optics, 2 runs (10 atoms, 98 k-points): 10 s (1 k-point for the optics, 22 empty bands) and 2.8 min (46 empty bands, k·p interpolation between the k-points) on 4 vCPUs (AMD EPYC).", "Together these used 17 vCPU-minutes."]}}